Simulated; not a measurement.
{"formula": "Ni2CuGa", "space_group": "Fm-3m", "property": "relaxed structure and formation energy", "method": {"name": "r²SCAN", "program": "dft", "known_error": "On alloys and other crystals with few anions or none in our tests, it missed measured formation enthalpies by 0.05 eV per atom and volumes by 1.5% on average. Its competing phases and elements may have used any of our builds. Put on one zero, their energies agreed within 0.13 meV per atom in nine of ten, but about one magnetic run in fifty ended in another state."}, "notes": ["A learned potential took the relaxation's first steps, and DFT finished it. No distortion of lower symmetry was looked for, except any that an order of spins or orbitals brings, so the crystal may be unstable against one.", "The hull is built from a list of measured and predicted phases of these elements, in the same method. Most of those were relaxed by a learned potential and then loosely by DFT, which in a few left the potential's cell as it was.", "In our tests the cohesive energies of 22 transition metals missed by 0.4 eV per atom on average, and a compound carries its elements' errors in proportion.", "The states at the Fermi level are averaged over about 0.1 eV.", "The formation energy is relative to ferromagnetic fcc Ni, fcc Cu and α-Ga.", "The relaxed crystal is itself among the listed phases, one from the Materials Project."], "caution": "Some of these results are doubtful; see the notes after them.", "values": {"formation_energy_eV_per_atom": -0.241, "energy_above_hull_meV_per_atom": 19, "cohesive_energy_eV_per_atom": 4.25, "band_gap_eV": 0.0, "states_at_fermi_level_per_eV_per_atom": 0.6, "unenhanced_sommerfeld_coefficient_mJ_per_K2_per_mol_of_atoms": 1.41, "density_g_per_cm3": 9.19, "volume_Å3_per_atom": 11.32, "magnetic_order": "none", "list_of_orders": [{"order": "parallel spins (0.2 μB on Ni)", "energy_meV_per_magnetic_atom": -5.1}, {"order": "no moments", "energy_meV_per_magnetic_atom": 0}], "dimensions_of_bonding": 3, "is_polar": false, "nearest_neighbours_Å": {"Ni–Cu": 2.45, "Ni–Ga": 2.45}, "neighbours": {"Ni": "4 Ga at 2.45 Å, 4 Cu at 2.45 Å and 6 Ni at 2.83 Å", "Cu": "8 Ni at 2.45 Å and 6 Ga at 2.83 Å", "Ga": "8 Ni at 2.45 Å and 6 Cu at 2.83 Å"}, "lowest_mixture_of_other_formulas": [{"formula": "Ni2Ga", "space_group": "Pmma", "share_of_atoms": 0.75, "formation_energy_eV_per_atom": -0.333, "structure_is_by_analogy": true}, {"formula": "Cu", "share_of_atoms": 0.25}], "energy_above_that_mixture_meV_per_atom": 8}, "structure": {"cell": {"a": 5.659}, "sites": [["Ni", "8c", 0.25, 0.25, 0.25], ["Cu", "4a", 0, 0, 0], ["Ga", "4b", 0.5, 0.5, 0.5]], "relaxed_in": "r²SCAN", "before_relaxation": {"source": "a calculated one from the Alexandria database", "space_group": "Fm-3m", "cell": {"a": 5.736}, "sites": [["Ni", "8c", 0.25, 0.25, 0.25], ["Cu", "4a", 0, 0, 0], ["Ga", "4b", 0.5, 0.5, 0.5]]}}, "notes_on_the_results": {"notes": ["In a separate calculation of its elastic constants at 0 K, a strain lowered the structure's energy, so it came out mechanically unstable. These values are for it undistorted.", "The crystal lies 19 meV per atom above another structure of this formula, one from our own calculations in space group I4/mmm. That structure has a formation energy of −0.260 eV per atom and 11.3 Å³ per atom, and is listed with 4 atoms in its primitive cell. On its own mesh of k-points, that structure's gap is zero in r²SCAN.", "This is the lowest state found from eight collinear starts. The list's distances and energies, per Ni, are from rougher runs with fewer k-points, on the structure relaxed from parallel spins. With the two compared states relaxed and with the full k-points, the lowest of them loses its moments."]}, "run_times": {"relaxation_and_ground_state": ["The learned potential PET-OMat, first guess at the structure, which DFT may not use (4 atoms): 6 s on 4 vCPUs (Intel Xeon).", "r²SCAN single point, 11 runs: from 5 s (4 atoms, 9×9×9 k-mesh, light settings) to 23 s (8 atoms, 512 k-points, spin-polarised, light settings) on 4 vCPUs (AMD EPYC), summing to 2.3 min.", "r²SCAN single point, 2 runs (8 atoms, 2,916 k-points, spin-polarised): 23 to 29 s each on 16 vCPUs.", "r²SCAN relaxation, 4 runs (4 atoms, 5 steps): from 12 s (9×9×9 k-mesh, spin-polarised) to 17 s (18×18×18 k-mesh) on 4 vCPUs (AMD EPYC), summing to 58 s.", "r²SCAN single point with band energies (4 atoms, 1,024 k-points, bands at 145 k-points): 8 s on 4 vCPUs (AMD EPYC).", "Together these used 28 vCPU-minutes."]}}